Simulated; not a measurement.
{"formula": "C6H4CuN6O2", "space_group": "P2_1/m", "property": "effective masses", "method": {"name": "r²SCAN+rVV10 without spin–orbit coupling or phonons, as the bare bands' conductivity masses, averaged over each edge's carriers at 300 K", "program": "The DFT code and BoltzTraP2 26.3.1", "known_error": "We have no test on magnets or on bands as narrow as its electrons' and holes', whose masses depend strongly on the functional, and whose real carriers often hop as small polarons."}, "notes": ["The layers lie in the ab plane.", "A carrier's mass is the harmonic mean over directions.", "The distance to the next band is the least at one k-point, among the states within 0.1 eV of the edge.", "The moments are held in their order, which a real crystal may have lost at 300 K. Another order, even of nearly the same energy, can halve or double a heavy mass.", "Values are capped at 50 mₑ. A heavier mass is only rough, and the interpolation's noise can make it far too light.", "The remaining notes are on the crystal's structure and ground state.", "Without a U, the gap in r²SCAN+rVV10 of a compound with moments on an open d shell can be several times too narrow.", "r²SCAN+rVV10 can choose the wrong magnetic order, or give one to a crystal that really has none."], "caution": "Some of these results are doubtful; see the notes after them.", "structure": {"cell": {"a": 5.594, "b": 6.753, "c": 11.638, "beta": 97.75}, "sites": [["Cu", "2e", 0.1129, 0.25, 0.2595], ["C", "2e", 0.5936, 0.25, 0.2067], ["C", "2e", 0.6599, 0.25, 0.3345], ["C", "4f", 0.0477, 0.6475, 0.166], ["C", "4f", 0.1791, 0.6474, 0.3618], ["O", "2e", 0.4934, 0.25, 0.3952], ["O", "2e", 0.8848, 0.25, 0.3736], ["N", "2e", 0.365, 0.25, 0.1567], ["N", "2e", 0.3704, 0.25, 0.0427], ["N", "2e", 0.5969, 0.25, 0.0244], ["N", "2e", 0.7415, 0.25, 0.1263], ["N", "4f", 0.1132, 0.547, 0.2635], ["H", "4f", -0.0079, 0.5647, 0.0876], ["H", "4f", 0.2329, 0.5641, 0.4403]], "relaxed_in": "r²SCAN+rVV10", "starting_structure": "a measured one from the Crystallography Open Database"}, "values": {"electron_mass_mₑ": "over 50", "electron_masses_by_direction_mₑ": {"at 8° from a": 26, "at 8° from the normal to the ab plane": "over 50", "along b": "over 50"}, "electron_mass_within_layers_mₑ": "over 50", "electron_density_of_states_mass_mₑ": 16, "effective_density_of_conduction_states_at_300_K_per_cm3": 1.6e+21, "distance_to_the_next_conduction_band_of_its_spin_eV": 0.01, "hole_mass_mₑ": 7.6, "hole_masses_by_direction_mₑ": {"along a": 3.6, "along b": 8.8, "normal to the ab plane": "over 50"}, "hole_mass_within_layers_mₑ": 5.2, "hole_density_of_states_mass_mₑ": 6.5, "effective_density_of_valence_states_at_300_K_per_cm3": 4.1e+20, "distance_to_the_next_valence_band_of_its_spin_eV": 0.0}, "ground_state": {"method": "r²SCAN+rVV10", "program": "dft", "energy_above_hull_meV_per_atom": 302, "magnetic_order": "antiferromagnetic"}, "notes_on_the_results": {"notes": ["Electrons: 25.9 mₑ at 8° from a, 95 at 8° from the normal to the ab plane and 1700 along b, with a harmonic mean of 60. Within the layers the mass runs from 26.3 mₑ along a to 1700 along b, with a harmonic mean of 52, or 34.4 with the heavier counted as 50. Their density-of-states mass, with all bands and valleys, is 15.7 mₑ. At the edge's own wavevector, the next band of its spin lies 0.04 eV higher. Among the states within 0.1 eV of the edge, that vertical distance falls to about 0.01 eV.", "Holes: 3.63 mₑ along a, 8.84 along b and 140 normal to the ab plane, with a harmonic mean of 7.58. Within the layers the mass runs from 3.64 mₑ along a to 8.84 along b, with a harmonic mean of 5.15. Their density-of-states mass, with all bands and valleys, is 6.47 mₑ. At the edge's own wavevector, the next band of its spin lies 0.03 eV lower. Among the states within 0.1 eV of the edge, that vertical distance falls to zero.", "The gap of these bands, 1.71 eV, is well under HSE06's, 3.91, but HSE06 can overstate the gaps of such compounds, so either may be the nearer.", "The magnetic cell is twice as large as the crystal's primitive cell. That folds the bands, so the next band can be the same one, brought from another wavevector."]}, "run_times": {"this_property": ["r²SCAN+rVV10 single point with band energies, 5 runs (76 atoms, 48 k-points, spin-polarised): from 51 s (bands at 1 k-point) to 6.8 min (bands at 320 k-points) on 16 vCPUs (AMD EPYC), summing to 19 min.", "BoltzTraP2, band interpolation and Boltzmann transport (76 atoms, 14 bands, 130 irreducible k-points): 4 s on 4 vCPUs (AMD EPYC).", "Together these used 5.0 vCPU-hours."]}}